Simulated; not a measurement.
{"formula": "MgIn2Ga2", "space_group": "P4/mbm", "property": "optical response and colour of a metal", "method": {"name": "r²SCAN", "program": "dft", "known_error": "In our tests on 21 metals, its reflectance near 633 nm missed the measured one by 4 percentage points in the median, but by 19 to 28 in copper, TiN and AuAl₂, and in an earlier test by 38 in VN."}, "notes": ["The spectrum is that of independent particles, without local fields or spin–orbit coupling. The free electrons' damping isn't calculated, but taken as 0.1 eV. The transitions between bands are smeared by 0.1 eV, and their lifetimes, which would smooth peaks and dips, are left out.", "A reflectance is a flat surface's at normal incidence, and the colour is that of its mirror reflection in daylight. They and ε are means over polarisations. The film is free-standing and has that mean ε, and the sunlight is AM1.5G. The sphere is far smaller than the wavelength, and a value for a range is a mean over photon energy.", "The lowest plasmon is taken as the first energy at which ε₁ rises through zero with an ε₂ under 2, or under 5 if that zero is sharp. The strongest peak of energy loss can lie far higher. Over 8 eV ε₁ often grazes zero, so the plasmon can be many eV wide, and another zero could have counted. Its energy hasn't been tested against measurement."], "values": {"unscreened_plasma_energy_of_free_electrons_eV": 7.96, "least_unscreened_plasma_energy_over_polarisations_eV": 7.48, "polarisation_of_plasmon_and_onset": "along c", "lowest_plasmon_eV": 12.1, "interband_onset_eV": null, "reflectance_percent": {"450 nm": 86, "550 nm": 85, "633 nm": 85, "650 nm": 85}, "permittivity_at_633_nm": {"ε1": -38, "ε2": 24}, "interband_ε2": {"0.5 eV": 110, "0.75 eV": 100, "1 eV": 73, "1.25 eV": 52, "1.5 eV": 42, "2 eV": 22, "3 eV": 6.8, "5 eV": 1.6}, "plasmonic_quality_−ε1/ε2_at_633_nm": 1.6, "colour_CIELAB": {"L*": 94, "a*": 0, "b*": -1, "C*": 1}, "sunlight_absorbed_by_an_opaque_piece_percent": 14, "daylight_through_a_10_nm_film_percent": 12, "width_of_hyperbolic_range_eV": 0.0, "absorption_of_a_small_sphere_in_water_um2_per_um3": {"400 to 700 nm": 4.9, "700 to 1350 nm": 1.4}, "mean_interband_ε2_from_800_to_2500_nm": 72}, "structure": {"cell": {"a": 7.305, "c": 4.121}, "sites": [["Mg", "2a", 0, 0, 0], ["In", "4h", 0.1802, 0.6802, 0.5], ["Ga", "4g", 0.3756, 0.8756, 0]], "relaxed_in": "r²SCAN", "starting_structure": "a calculated one from the Alexandria database"}, "ground_state": {"method": "r²SCAN", "program": "dft", "energy_above_hull_meV_per_atom": 98, "magnetic_order": "none"}, "notes_on_the_results": {"notes": ["The free electrons' plasma energy is 7.96 eV (7.5 across c and 8.8 along c). The plasmon is given for light polarised along c, where the crystal conducts best. With the transitions between bands, the lowest plasmon lies at 12.10 eV, where that polarisation's ε₁ rises through zero and ε₂, with the free electrons' part, is 0.10.", "For light polarised along c, the ε₂ of the transitions between bands is already over 1 at 0.3 eV, the lowest energy that is looked at, so no onset is given. A clear window, in which it stays under 1 just above the plasmon, is looked for only where the plasmon lies under 5 eV.", "At 633 nm, depending on the polarisation, it reflects 84% across c and 87% along c, a contrast of 3 points.", "The absorption of a small sphere of it in water has no strong, clear peak between 0.5 and 5 eV, but rises to 75 μm² per μm³ by 5 eV. The sphere's plasmon needs ε₁ near −3.5 and a small ε₂."]}, "run_times": {"this_property": ["r²SCAN single point with independent-particle optics (10 atoms, 252 k-points, 63-point k-mesh for the optics, 128 bands, k·p interpolation between the k-points): 94 s on 4 vCPUs (Intel Xeon)."]}}